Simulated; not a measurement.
{"formula": "Fe2MnGa", "space_group": "I4/mmm", "property": "relaxed structure and ground state", "method": {"name": "r²SCAN+D3", "program": "dft", "in_general": "The crystal is relaxed with density functional theory in a plane-wave PAW code, using r²SCAN+D3, with spin. That is r²SCAN, a meta-GGA functional, with the D3(BJ) correction for dispersion forces. DFT starts from a learned potential's guess (PET-MAD or PET-OMat) where that lies near the starting structure, and from the starting structure too where the guess goes far. A few collinear magnetic orders are tried wherever a moment survives, and the relaxation keeps the starting symmetry unless such an order lowers it. All this is at 0 K, for perfectly ordered crystals, without zero-point energy, spin–orbit coupling or a Hubbard U. D3 adds an attraction between pairs of atoms, whose strength goes by their elements and their numbers of neighbours. It is used with Becke–Johnson damping and without its three-body term. D4 has one, but its pair terms differ too, since they depend on charges and have other fitted numbers. In the binding between layers, chains or molecules, that difference outweighed the triples in about half of 38 crystals that we compared. For some elements the pairs' strength can change abruptly with the number of neighbours, which put steps of up to 75 meV per atom in the energies of their measured crystals as we scaled the cells. Such steps turned up with Cr, Mn, Fe, Co, Ni, Ge, Mo, Tc, Ru, Pd, In, Sn, W, Re, Tl and Pb, though seldom with some of them.", "caveats": ["In our tests, without D3, r²SCAN made most magnetic metals' net moments too large, a few by over half. A weak moment can be several times too large, and even a large one may not be real.", "r²SCAN puts the magnetic metals Cr, Fe and Co too low in energy beside many of their compounds, so one that has been made can seem unstable, most of all where that element is among its competing phases. In our tests, the formation energies of CoSb, Co₂P, Zr₂Co, HfCo₂, FeGe, FeSi and Cr₃Si lay about 0.1 to 0.2 eV per atom above measured ones, but those of Pt's alloys with Cr or Fe (CrPt₃, FePt, FePt₃ and Fe₃Pt) lay about as far below."]}, "notes": ["r²SCAN puts the magnetic metals Cr, Fe and Co too low in energy beside many of their compounds, so one that has been made can seem unstable, most of all where that element is among its competing phases. In our tests, the formation energies of CoSb, Co₂P, Zr₂Co, HfCo₂, FeGe, FeSi and Cr₃Si lay about 0.1 to 0.2 eV per atom above measured ones, but those of Pt's alloys with Cr or Fe (CrPt₃, FePt, FePt₃ and Fe₃Pt) lay about as far below.", "In our tests, without D3, r²SCAN made most magnetic metals' net moments too large, a few by over half. A weak moment can be several times too large, and even a large one may not be real.", "The dispersion term of r²SCAN+D3 can change abruptly with an atom's number of neighbours. As we scaled measured crystals' cells, this put steps of up to 75 meV per atom in the energies of some with Mn, and of up to 43 meV per atom in the energies of some with Fe. We didn't check this crystal or its elements' references for such a step. One could make its cell and energy wrong."], "caution": "Some of these results are doubtful; see the notes after them.", "structure": {"cell": {"a": 3.608, "c": 7.696}, "sites": [["Fe", "4d", 0, 0.5, 0.25], ["Mn", "2a", 0, 0, 0], ["Ga", "2b", 0, 0, 0.5]], "relaxed_in": "r²SCAN+D3", "starting_structure": "a calculated one from the Materials Project", "before_relaxation": {"space_group": "Fm-3m", "cell": {"a": 5.693}, "sites": [["Fe", "8c", 0.25, 0.25, 0.25], ["Mn", "4a", 0, 0, 0], ["Ga", "4b", 0.5, 0.5, 0.5]]}}, "values": {"volume_Å3_per_atom": 12.52, "density_g_per_cm3": 7.83, "formation_energy_eV_per_atom": -0.07, "band_gap_eV": 0.0, "magnetic_order": "antiferromagnetic", "net_spin_moment_μB_per_formula_unit": 0.0, "largest_atomic_spin_moment_μB": 3.44}, "notes_on_the_results": {"notes": ["Relaxed Fe₂MnGa: space group I4/mmm, 4 atoms in the primitive cell, 12.52 Å³ per atom, 7.83 g/cm³", "The crystal began in space group Fm-3m with 4 atoms in the primitive cell, and lost some of that symmetry.", "Neighbours: Fe has 4 Fe at 2.55 Å, 4 Mn at 2.64 Å and 4 Ga at 2.64 Å [cuboctahedron]. Mn has 4 Ga at 2.55 Å and 8 Fe at 2.64 Å [cuboctahedron]. Ga has 4 Mn at 2.55 Å and 8 Fe at 2.64 Å [cuboctahedron]. The shortest Mn–Mn distance is 3.61 Å and Ga–Ga 3.61 Å.", "Formation energy: −0.070 eV per atom, from ferromagnetic bcc Fe (space group Im-3m), antiferromagnetic δ-Mn (space group Im-3m, not its usual form) and α-Ga (space group Cmce).", "Magnetism: antiferromagnetic, with no net moment. Spins are parallel out to 2.55 Å, and opposed in half of the Fe–Mn pairs at 2.64 Å and in none of the Fe–Fe pairs at 3.61 Å. The spins form (001) layers 1.9 Å apart, two up and two down. In the usual cubic axes of the undistorted crystal, they are (100) layers. The moments within atomic spheres, whose radii are about 0.4 of each atom's shortest bond and so grow with it, are Fe ±2.57, Mn ±3.44, Ga ±0.04 μB.", "This is the lowest state found from 21 collinear starts. On one structure from earlier in the search, far from the final one, rougher runs with fewer k-points give the states these energies in meV per Fe or Mn atom, by the share of pairs that are opposed: this order (half of Fe–Mn at 2.64 Å and 1/3 of Fe–Fe at 3.05 Å), −97; half of Fe–Mn at 2.64 Å and 2/3 of Fe–Fe at 3.05 Å, −4.8; parallel, 0; Fe opposed to Mn (all of Fe–Mn at 2.64 Å and none of Fe–Fe at 3.05 Å), +8.2. With each relaxed and with the full k-points, this state lies 147 meV per Fe or Mn atom below parallel spins. The list leaves out further states, from +4.2 up.", "By our own fit to the orders' energies, the couplings compete. So a non-collinear order, which this search leaves out, may be lower.", "A start with parallel spins that is relaxed from this order's structure ends 5.3 meV per Fe or Mn atom above it. So the larger difference holds a change of structure, and isn't counted as a coupling of the spins.", "Band gap (r²SCAN+D3): none, so it is a metal. The density of states at the Fermi level, averaged over about 0.1 eV, is 0.84 per eV per atom."], "on_the_method": {"caveats": ["By our own fit to the orders' energies, the couplings compete. So a non-collinear order, which this search leaves out, may be lower."]}}, "run_times": {"this_calculation": ["The learned potential PET-OMat, first guess at the structure, which DFT may not use (4 atoms): 9 s on 4 vCPUs (AMD EPYC).", "r²SCAN+D3 single point, 23 runs: from 4 s (4 atoms, 9×9×9 k-mesh, spin-polarised, light settings) to 20 s (8 atoms, 968 k-points, spin-polarised) on 4 vCPUs, summing to 3.5 min.", "r²SCAN+D3 relaxation, 2 runs (4 atoms, 9×9×9 k-mesh, spin-polarised, 6 steps): 7 to 8 s each on 4 vCPUs (AMD EPYC).", "r²SCAN+D3 relaxation, 7 runs (spin-polarised): from 5 s (4 atoms, 16×16×16 k-mesh, 4 steps) to 24 s (8 atoms, 392 k-points, 16 steps) on 16 vCPUs (AMD EPYC), summing to 88 s.", "r²SCAN+D3 single point, 4 runs (8 atoms, spin-polarised, light settings): from 9 s to 18 s (both of those: 432 k-points) on 4 vCPUs, summing to 53 s.", "r²SCAN+D3 single point with band energies (8 atoms, 968 k-points, bands at 205 k-points, spin-polarised): 19 s on 16 vCPUs (AMD EPYC).", "s-dftd3, D3 dispersion energies at several volumes (8 atoms): 1 s on 4 vCPUs (Intel Xeon).", "Together these used 48 vCPU-minutes."]}}